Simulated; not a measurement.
{"formula": "BaCe2O4", "space_group": "Pnma", "property": "lattice thermal conductivity", "of": {"temperature_K": 300}, "method": {"name": "the phonons' Boltzmann equation with three-phonon, four-phonon and isotope scattering but none by spins, and wave-like tunnelling between branches, on forces from r²SCAN+U", "program": "The DFT code, phono3py 4.13 and FourPhonon 1.3, with our own scripts for the force constants", "known_error": "In our test of r²SCAN near 300 K on 44 crystals that are bonded in three dimensions, it lay typically 13% above single crystals' measured values and 50% above polycrystals', and one in ten was off by a factor of 2. None of those was a metal or a magnet, or held hydrogen."}, "notes": ["The crystal is taken as perfectly ordered, and any mixing of its elements on one kind of site, as in a solid solution, would usually lower the conductivity, and greatly if their masses differ widely.", "The conductivity is a mean over directions, for the perfect lattice as it is at 0 K, whether or not that survives to this temperature.", "The force constants were fitted to the forces in 50 randomly displaced supercells, with Born charges found by perturbation theory with PBEsol+U, on the crystal as relaxed in that, with a U of 4 eV on Ce.", "The forces are those of the ferromagnetic state that was calculated, at 0 K. Heat that the spins carry is left out, and so is their scattering of phonons. That scattering would lower the lattice's part, above all where the spins are disordered. In our test at 300 K, MnF₂, MnO and MnTe, and NiO and Fe₂O₃ with a U, came out at 0.7 to 1.4 times their measured conductivities, but Cr₂O₃ at 3.4 times.", "The strongest bonds set the cubic forces' share, which says little of a loosely held atom.", "The carriers' medians are weighted by the heat that each mode carries, and that of the free path needn't be the product of the other two. These medians follow whichever modes still carry the heat, so more scattering can raise them.", "The carriers' speed along a direction is only its part that way, and the figures that name no direction are of the mean.", "Branches are counted from the lowest at each wavevector.", "The phonons' mesh has 195 wavevectors, and a listed mode's share of the heat is that of all its equivalent wavevectors together. The modes nearest Γ also stand for the longer waves that the mesh misses, so their shares, and those of the lowest frequencies, depend on the mesh.", "Tunnelling between branches is in the conductivity, and is left out of the shares of the heat and of the medians.", "An element's sites are numbered in the order in which the structure lists them.", "The heat capacity and the diffusivity too are the vibrations' alone.", "Wavevectors q are in the reciprocal axes of the conventional cell.", "The remaining notes are on the crystal's structure and ground state.", "In our tests on UO₂, CeO₂ and CeF₃, the gap in r²SCAN+U was about 1 to 3 eV too narrow (against the measured gaps in Chen and Kaltsoyannis, J. Phys. Chem. C 126, 11426, 2022; Lukens et al., Chemical Science, 2023; and Itoh et al., Journal of Luminescence, 2009).", "r²SCAN+U can choose the wrong magnetic order, or give one to a crystal that really has none."], "caution": "The crystal's structure or ground state is in some doubt; see the notes after the results.", "structure": {"cell": {"a": 10.675, "b": 3.645, "c": 12.57}, "sites": [["Ba", "4c", 0.249, 0.25, 0.1472], ["Ce", "4c", 0.0766, 0.25, 0.8878], ["Ce", "4c", 0.0795, 0.25, 0.3874], ["O", "4c", 0.0706, 0.25, 0.5765], ["O", "4c", 0.2878, 0.25, 0.8256], ["O", "4c", 0.3768, 0.25, 0.5181], ["O", "4c", 0.4857, 0.25, 0.2834]], "relaxed_in": "r²SCAN+U (U = 1 eV on Ce)", "starting_structure": "a calculated one from the Materials Project"}, "values": {"conductivity_W_per_m_K": 2.6, "conductivity_by_axis_W_per_m_K": {"a": 1.9, "b": 4.1, "c": 1.8}, "isotopically_pure_conductivity_W_per_m_K": 2.6, "conductivity_in_100_nm_grains_W_per_m_K": 2.1, "conductivity_by_axis_within_one_100_nm_grain_W_per_m_K": {"a": 1.5, "b": 3.3, "c": 1.4}, "frequency_below_which_heat_is_carried_in_100_nm_grains_cm-1": {"50%": 63, "90%": 150}, "percent_of_heat_by_the_lowest_three_branches_in_100_nm_grains": 40, "lattice_thermal_diffusivity_mm2_per_s": 1.2, "isochoric_heat_capacity_MJ_per_m3_K": 2.11, "heat_carriers": {"median_free_path_nm": 15, "median_speed_km_per_s": 2.3, "median_lifetime_ps": 6.8, "percent_of_heat_capacity_that_carries_half_the_heat": 1.1}, "heat_carriers_along_the_best_direction": {"median_speed_km_per_s": 1.7, "median_lifetime_ps": 3.9, "percent_of_heat_capacity_that_carries_half_the_heat": 2.0}, "heat_carriers_along_the_worst_direction": {"median_speed_km_per_s": 1.9, "median_lifetime_ps": 15, "percent_of_heat_capacity_that_carries_half_the_heat": 0.19}, "frequency_below_which_heat_is_carried_cm-1": {"50%": 51, "90%": 127}, "percent_of_heat_by_frequency_cm-1": {"0 to 20": 7, "20 to 40": 33, "40 to 60": 19, "60 to 80": 11, "80 to 100": 9, "100 to 120": 8, "120 to 140": 5, "140 to 160": 1, "160 to 180": 1, "180 to 200": 1, "over 200": 5}, "percent_of_heat_by_branch": {"1": 18, "2": 21, "3": 13, "4": 3, "5": 3, "6": 2, "7 to 84": 40}, "modes_that_carry_the_most_heat": [{"branch": 3, "at": "q = (0, 1/13, 0)", "equivalent_wavevectors": 2, "frequency_cm-1": 39, "speed_km_per_s": 5.3, "lifetime_ps": 27, "percent_of_heat": 5.2}, {"branch": 2, "at": "q = (1/5, 1/13, 1/3)", "equivalent_wavevectors": 8, "frequency_cm-1": 35, "speed_km_per_s": 2.6, "lifetime_ps": 22, "percent_of_heat": 3.5}, {"branch": 3, "at": "q = (1/5, 1/13, 0)", "equivalent_wavevectors": 4, "frequency_cm-1": 46, "speed_km_per_s": 4.8, "lifetime_ps": 12, "percent_of_heat": 3.1}, {"branch": 2, "at": "q = (0, 1/13, 1/3)", "equivalent_wavevectors": 4, "frequency_cm-1": 31, "speed_km_per_s": 2.5, "lifetime_ps": 34, "percent_of_heat": 3.0}, {"branch": 1, "at": "q = (0, 0, 1/3)", "equivalent_wavevectors": 2, "frequency_cm-1": 23, "speed_km_per_s": 2.5, "lifetime_ps": 42, "percent_of_heat": 2.4}, {"branch": 3, "at": "q = (1/5, 0, 0)", "equivalent_wavevectors": 2, "frequency_cm-1": 27, "speed_km_per_s": 4.3, "lifetime_ps": 21, "percent_of_heat": 2.2}, {"branch": 1, "at": "q = (1/5, 1/13, 0)", "equivalent_wavevectors": 4, "frequency_cm-1": 24, "speed_km_per_s": 2.6, "lifetime_ps": 26, "percent_of_heat": 2.1}, {"branch": 2, "at": "q = (0, 1/13, 0)", "equivalent_wavevectors": 2, "frequency_cm-1": 19, "speed_km_per_s": 2.6, "lifetime_ps": 40, "percent_of_heat": 1.9}], "heat_capacity_weighted_anharmonic_linewidth_percent_of_frequency": 3.7, "cubic_forces_at_classical_thermal_displacements_percent_of_harmonic": 16, "four_phonon_percent_of_heat_carrying_phonons_scattering": 11, "tunnelling_percent_of_conductivity": 15}, "ground_state": {"method": "r²SCAN+U", "program": "dft", "energy_above_hull_meV_per_atom": 0, "magnetic_order": "ferromagnetic", "kind_of_order_is_decided_in_this_method": false}, "notes_on_the_results": {"notes": ["The conductivity would be 11% higher without four-phonon scattering, and 1% lower in the relaxation-time approximation.", "Our own correction for the longest sound waves, which phono3py's mesh samples poorly, gives 12% of the conductivity.", "The grains' walls are taken to scatter every phonon. The conductivity in grains includes 0.39 W/(m K) of tunnelling, which was calculated again with the walls' scattering added to the modes' widths. The values by axis within one grain include tunnelling.", "Tunnelling isn't calculated again for the mean values without four-phonon scattering and with one isotope of each element, but is held at 0.39 W/(m K).", "By the fitted force constants, the lowest optical mode at Γ is 47 cm⁻¹, moving the atoms mostly along b, with 56% of its kinetic energy on Ba and 39% on Ce (39% on Ce2); and the lowest mode of the waves that double the cell, at q = (0, 0, 1/2), is 33 cm⁻¹, moving the atoms mostly along b, with 49% of its kinetic energy on Ce (27% on Ce2 and 22% on Ce1) and 41% on Ba. Under 40 cm⁻¹ the fit can be off by tens of cm⁻¹, and can hide a weak instability. A mode can be low because its atoms are heavy, so these shares needn't show which atom is held most loosely.", "A separate calculation of its harmonic spectrum, by frozen waves, found no imaginary mode at its own wavevectors.", "The remaining notes are on the crystal's structure and ground state.", "Learned potentials relaxed some other structures of this formula and put them higher, and DFT didn't calculate them, so one may still be lower.", "The magnetic order is undecided, since the lowest states are too close to rank with confidence.", "The gap depends on the order: in r²SCAN+U and on the same k-points, another state, with opposed spins and no net moment, has a gap that is 0.12 eV wider."]}, "run_times": {"this_property": ["Drawing of randomly displaced supercells: 2 s on 4 vCPUs (AMD EPYC).", "r²SCAN+U single point, 37 runs (spin-polarised): from 9.7 min (84 atoms, 2×2×2 k-mesh) to 57 min (140 atoms, 4 k-points) on 16 vCPUs, summing to 17 h.", "r²SCAN+U single point, 17 runs (spin-polarised): from 8.3 min (112 atoms, 2×2×2 k-mesh) to 2.2 h (140 atoms, 4 k-points) on 32 vCPUs, summing to 8.7 h.", "r²SCAN+U single point, with its SCF unconverged (140 atoms, 4 k-points, spin-polarised): 45 min on 16 vCPUs (AMD EPYC).", "PBEsol+U single point, 2 runs (28 atoms, 20 k-points, spin-polarised): 90 s to 5.5 min each on 4 vCPUs (AMD EPYC).", "PBEsol+U single point (28 atoms, 90 k-points, spin-polarised): 92 s on 16 vCPUs (AMD EPYC).", "PBEsol+U search for the lowest filling of the orbitals (28 atoms, 6 k-points, spin-polarised, light settings): 89 s on 4 vCPUs (AMD EPYC).", "PBEsol+U relaxation (28 atoms, 20 k-points, spin-polarised, 7 steps): 3.2 min on 16 vCPUs (AMD EPYC).", "PBEsol+U single point with band energies, 2 runs (28 atoms, 90 k-points, spin-polarised): 60 s (bands at 11 k-points) and 84 s (bands at 53 k-points) on 16 vCPUs (AMD EPYC).", "PBEsol+U DFPT permittivity and Born charges with their ground state (28 atoms, 40 k-points, 160-point k-mesh for the field's response in a reduced basis, spin-polarised): 9.5 min on 16 vCPUs (AMD EPYC).", "phono3py and FourPhonon, phonon Boltzmann transport with three-phonon scattering and randomly sampled four-phonon processes, after a fit of force constants to given forces (28 atoms, 195 three-phonon q-points): 7.6 min on 16 vCPUs (AMD EPYC).", "Together these used 565 vCPU-hours."]}}